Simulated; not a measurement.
{"material": "AlN with Mg on 12.5% of the cation sites and Zr on 12.5% of the cation sites, with the dopants in quasi-random arrangement 4, stress-free", "series": ["AlN with 6 Mg on cation sites and 6 Zr on cation sites, in a cell of 48 formula units, stress-free: the dopants' arrangement changes", "AlN with n Mg on cation sites and n Zr on cation sites, in a cell of 48 formula units, with the dopants in quasi-random arrangement 4, stress-free: the number n changes"], "method": "Plane-wave PAW DFT in our DFT code, with static nuclei, in a neutral periodic cell of 48 formula units, Al36Mg6Zr6N48. Structures were searched with the learned potential PET-MAD, which also proposed the steps, and relaxed on r²SCAN+rVV10's forces at the k-point (¼, ¼, ¼). Values in r²SCAN, PBEsol and LDA are each relaxed again in that functional, on its own lattice, and HSE06's are single points on the r²SCAN+rVV10 structures. Energies, gaps and charges are taken on four k-points that include Γ, after a search for lower electronic states, which also tries spin in the main method, and in the others if the gap is narrow. A gap is between the last filled and the first empty level there, a defect's included. The smooth cutoff is centred at 570 eV, or 510 eV in HSE06. The cell's size and c/a are free, and it keeps its hexagonal or cubic shape. The cations are in one fixed quasi-random arrangement. Coordinations are Hoppe's effective ones, with their weighted bond lengths. The layered structure is the wurtzite's own cell, relaxed with each column's mean buckling held at zero, so it needn't be a minimum. Rock salt and zinc blende have a quasi-random arrangement of their own. Two cells' levels are lined up by the mean electrostatic potential at their N atoms. There is no vibrational, surface or interface energy.", "known_errors": ["The checks against measurements give mean differences, for r²SCAN+rVV10 unless another method is named. Our marks were set beforehand. A value's is in brackets, and changes between compositions or stresses have to be within 50% of their size, with 80% going the right way.", "The lattice constant a, against AlScN and GaScN films: 0.8% off on 13 values (mark 1%); the changes are 31% off; 9 of 9 go the right way. This met our marks.", "The ratio c/a, against AlScN, AlBN, GaScN and ZnMgO films: 0.9% off on 20 values (mark 1.5%); the changes are 33% off; 12 of 12 go the right way. This met our marks.", "The HSE06 gap, against AlScN, AlBN, AlYN and ZnMgO films: 12% off on 13 values (mark 10%); the changes are 39% off; 7 of 8 go the right way. This missed our marks.", "The dopant's share past which rock salt is lower than wurtzite, against where it first appears in films: 33% off on 4 values (mark 25%). This missed our marks. It's 49% against 35 to 40% in AlScN, 37% against 58% in ZnMgO, and 19% against 30% in AlCrN.", "Other dopants weren't checked, nor the effects of vacancies or strain.", "VASP's r²SCAN+rVV10 differs by 1% on 7 energies (of 339 meV per formula unit on average).", "In undoped crystals, on 33 energies (of 350 meV per formula unit on average), the differences from the RPA are 3% for r²SCAN+rVV10, 5% for r²SCAN, 9% for PBEsol, 6% for LDA and 4% for HSE06.", "A doped cell's stress-free phases are searched twice, the second time harder. So a lower form may remain.", "Another quasi-random arrangement of the dopants changed 36 energies between phases by 5% on average, and 27 meV per formula unit at most."], "energy_over_the_wurtzite_phase_meV_per_formula_unit": {"layered hexagonal (held flat)": {"r²SCAN+rVV10": 139.6, "r²SCAN": 149.4, "PBEsol": 103.8, "LDA": 98.9, "HSE06": 135.4, "methods_agree_on_the_sign": "yes"}, "rock salt": {"r²SCAN+rVV10": 192.2, "r²SCAN": 235.0, "PBEsol": 107.2, "LDA": 91.5, "HSE06": 187.2, "methods_agree_on_the_sign": "yes"}, "zinc blende": {"r²SCAN+rVV10": 78.0, "r²SCAN": 77.5, "PBEsol": 71.8, "LDA": 74.1, "HSE06": 82.3, "methods_agree_on_the_sign": "yes"}}, "lowest_of_these": {"r²SCAN+rVV10": "wurtzite", "r²SCAN": "wurtzite", "PBEsol": "wurtzite", "LDA": "wurtzite", "HSE06": "wurtzite"}, "changes": {"from": "AlN with Mg on 12.5% of the cation sites and Zr on 12.5% of the cation sites, stress-free", "the wurtzite phase's own energy, in meV per formula unit": {"r²SCAN+rVV10": -19.3, "r²SCAN": -19.3, "PBEsol": -17.3, "LDA": -17.6, "HSE06": -18.8, "methods_agree_on_the_sign": "yes"}, "the layered hexagonal (held flat) phase's energy over the wurtzite phase's, in meV per formula unit": {"r²SCAN+rVV10": 22.7, "r²SCAN": 22.8, "PBEsol": 19.6, "LDA": 20.2, "HSE06": 22.0, "methods_agree_on_the_sign": "yes"}, "the rock salt phase's energy over the wurtzite phase's, in meV per formula unit": {"r²SCAN+rVV10": 20.3, "r²SCAN": 20.4, "PBEsol": 17.7, "LDA": 18.4, "HSE06": 19.0, "methods_agree_on_the_sign": "yes"}, "the zinc blende phase's energy over the wurtzite phase's, in meV per formula unit": {"r²SCAN+rVV10": 21.9, "r²SCAN": 21.9, "PBEsol": 19.8, "LDA": 20.2, "HSE06": 21.4, "methods_agree_on_the_sign": "yes"}, "the wurtzite phase's gap, in eV": {"r²SCAN+rVV10": 0.37, "r²SCAN": 0.38, "PBEsol": 0.34, "LDA": 0.35, "HSE06": 0.4, "methods_agree_on_the_sign": "yes"}, "the wurtzite phase's last filled and first empty levels, in eV": {"HSE06": [-0.39, 0.01]}}, "phases": {"wurtzite": {"search": "PET-MAD relaxed 51 starts, of which 51 kept this phase, and r²SCAN+rVV10 refined 2.", "r²SCAN+rVV10": {"a_A": 3.203, "c_A": 5.035, "c_over_a": 1.572, "mean_u": 0.3868, "least_and_most_buckling_of_a_column_A": [0.39, 0.65], "volume_per_cation_site_A3": 22.37, "by_element": {"Al": {"coordination": 4.0, "bond_A": 1.899, "bader_charge_e": 2.5}, "Mg": {"coordination": 4.0, "bond_A": 2.058, "bader_charge_e": 1.69}, "Zr": {"coordination": 3.9, "bond_A": 2.059, "bader_charge_e": 2.29}, "N": {"coordination": 3.8, "bond_A": 1.928, "bader_charge_e": -2.37}}}, "r²SCAN": {"a_A": 3.207, "c_A": 5.045}, "PBEsol": {"a_A": 3.211, "c_A": 5.036}, "LDA": {"a_A": 3.186, "c_A": 4.991}, "gap_eV": {"r²SCAN+rVV10": 2.59, "r²SCAN": 2.61, "PBEsol": 2.21, "LDA": 2.18, "HSE06": 3.41}}, "layered hexagonal (held flat)": {"r²SCAN+rVV10": {"a_A": 3.384, "c_A": 4.266, "c_over_a": 1.261, "mean_u": 0.5, "least_and_most_buckling_of_a_column_A": [0.0, 0.0], "volume_per_cation_site_A3": 21.15, "by_element": {"Al": {"coordination": 4.5, "bond_A": 1.959, "bader_charge_e": 2.52}, "Mg": {"coordination": 4.7, "bond_A": 2.094, "bader_charge_e": 1.71}, "Zr": {"coordination": 4.8, "bond_A": 2.096, "bader_charge_e": 2.31}, "N": {"coordination": 4.5, "bond_A": 1.988, "bader_charge_e": -2.39}}}, "r²SCAN": {"a_A": 3.388, "c_A": 4.272}, "PBEsol": {"a_A": 3.395, "c_A": 4.259}, "LDA": {"a_A": 3.369, "c_A": 4.22}, "gap_eV": {"r²SCAN+rVV10": 1.33, "r²SCAN": 1.35, "PBEsol": 1.04, "LDA": 1.01, "HSE06": 2.05}, "last_filled_and_first_empty_levels'_shifts_from_the_wurtzite_phase_eV": {"HSE06": [0.81, -0.55]}}, "rock salt": {"search": "PET-MAD relaxed 51 starts, of which 51 kept this phase, and r²SCAN+rVV10 refined 2.", "r²SCAN+rVV10": {"a_A": 4.167, "volume_per_cation_site_A3": 18.09, "by_element": {"Zr": {"coordination": 5.9, "bond_A": 2.151, "bader_charge_e": 2.37}, "Al": {"coordination": 5.8, "bond_A": 2.05, "bader_charge_e": 2.53}, "Mg": {"coordination": 5.9, "bond_A": 2.146, "bader_charge_e": 1.71}, "N": {"coordination": 5.8, "bond_A": 2.072, "bader_charge_e": -2.41}}}, "r²SCAN": {"a_A": 4.173}, "PBEsol": {"a_A": 4.172}, "LDA": {"a_A": 4.138}, "gap_eV": {"r²SCAN+rVV10": 2.43, "r²SCAN": 2.45, "PBEsol": 1.95, "LDA": 1.92, "HSE06": 3.15}, "last_filled_and_first_empty_levels'_shifts_from_the_wurtzite_phase_eV": {"HSE06": [0.38, 0.12]}}, "zinc blende": {"search": "PET-MAD relaxed 51 starts, of which 51 kept this phase, and r²SCAN+rVV10 refined 2.", "r²SCAN+rVV10": {"a_A": 4.483, "volume_per_cation_site_A3": 22.53, "by_element": {"Zr": {"coordination": 4.0, "bond_A": 2.052, "bader_charge_e": 2.26}, "Al": {"coordination": 4.0, "bond_A": 1.903, "bader_charge_e": 2.49}, "Mg": {"coordination": 4.0, "bond_A": 2.059, "bader_charge_e": 1.69}, "N": {"coordination": 3.8, "bond_A": 1.93, "bader_charge_e": -2.36}}}, "r²SCAN": {"a_A": 4.489}, "PBEsol": {"a_A": 4.491}, "LDA": {"a_A": 4.455}, "gap_eV": {"r²SCAN+rVV10": 2.87, "r²SCAN": 2.89, "PBEsol": 2.39, "LDA": 2.4, "HSE06": 3.57}, "last_filled_and_first_empty_levels'_shifts_from_the_wurtzite_phase_eV": {"HSE06": [-0.08, 0.07]}}}, "r²SCAN+rVV10_structure_of_the_wurtzite_phase": {"cell_A": [[9.61, 0.0, 0.0], [0.0, 11.096, 0.0], [0.0, 0.0, 10.07]], "fractional_positions": {"Al": "0.0002 0.0026 0.9964; 0.1605 0.2516 0.0024; 0.0080 0.1684 0.2524; 0.1652 0.4185 0.2568; 0.0053 0.0003 0.5041; 0.0065 0.1682 0.7521; 0.1616 0.4156 0.7462; 0.9970 0.4977 0.9996; 0.1595 0.7503 0.0013; 0.0060 0.6597 0.2506; 0.1704 0.9158 0.2551; 0.0034 0.5008 0.4996; 0.1654 0.7487 0.4984; 0.0036 0.6647 0.7490; 0.1611 0.9132 0.7459; 0.3254 0.1675 0.2591; 0.4939 0.4194 0.2617; 0.3279 0.9993 0.5068; 0.4855 0.2564 0.5008; 0.3225 0.1713 0.7485; 0.4984 0.4265 0.7438; 0.5065 0.7494 0.9995; 0.3329 0.6682 0.2536; 0.3271 0.5031 0.5017; 0.4997 0.7441 0.5038; 0.3298 0.6726 0.7443; 0.4987 0.9080 0.7496; 0.6731 0.9964 0.0015; 0.8475 0.2548 0.9996; 0.8413 0.4196 0.2536; 0.8454 0.2561 0.4998; 0.8375 0.4244 0.7508; 0.8359 0.7411 0.9926; 0.8360 0.7410 0.5064; 0.6673 0.6639 0.7502; 0.8411 0.9094 0.7580", "Mg": "0.1634 0.2524 0.4967; 0.4916 0.2570 0.0003; 0.4889 0.9061 0.2513; 0.6719 0.4979 0.0007; 0.6624 0.6562 0.2490; 0.6689 0.5000 0.4927", "Zr": "0.3296 0.9980 0.9930; 0.3310 0.5076 0.9935; 0.6665 0.1832 0.2405; 0.6660 0.9941 0.4945; 0.6676 0.1737 0.7531; 0.8452 0.9051 0.2389", "N": "0.0165 0.0060 0.1852; 0.1668 0.2535 0.1957; 0.9870 0.1553 0.4371; 0.1660 0.4293 0.4411; 0.9982 0.0009 0.6945; 0.1630 0.2518 0.6994; 0.0015 0.1636 0.9414; 0.1550 0.4116 0.9381; 0.0050 0.4997 0.1890; 0.1654 0.7516 0.1933; 0.0009 0.6664 0.4409; 0.1659 0.9160 0.4454; 0.0016 0.5032 0.6898; 0.1639 0.7516 0.6873; 0.0038 0.6619 0.9383; 0.1489 0.9095 0.9344; 0.3210 0.0068 0.1951; 0.4795 0.2563 0.2027; 0.3401 0.1567 0.4454; 0.4818 0.4149 0.4480; 0.3316 0.9987 0.7030; 0.4859 0.2561 0.6923; 0.3181 0.1712 0.9360; 0.4955 0.4218 0.9281; 0.3294 0.5018 0.2007; 0.4869 0.7394 0.1805; 0.3319 0.6688 0.4443; 0.4858 0.9107 0.4578; 0.3267 0.5057 0.6968; 0.4986 0.7472 0.6935; 0.3297 0.6889 0.9324; 0.5160 0.9155 0.9383; 0.6665 0.0004 0.1958; 0.8557 0.2565 0.1866; 0.6650 0.1800 0.4557; 0.8521 0.4116 0.4393; 0.6707 0.9897 0.7018; 0.8464 0.2559 0.6902; 0.6795 0.1635 0.9602; 0.8471 0.4102 0.9360; 0.6664 0.4746 0.2074; 0.8480 0.7342 0.1786; 0.6681 0.6829 0.4515; 0.8502 0.9065 0.4462; 0.6695 0.4990 0.7015; 0.8386 0.7489 0.6972; 0.6687 0.6768 0.9370; 0.8377 0.9147 0.9515"}}, "run_times": ["one phase's search with PET-MAD, and its r²SCAN+rVV10 relaxations in our DFT code, 6 runs (96 atoms): 126 to 264 s each on 8 vCPUs (AMD EPYC 9755, Intel Xeon).", "one route's r²SCAN+rVV10 relaxations and elastic bands in our DFT code, with starts and steps from PET-MAD (96 atoms): 566 s on 8 vCPUs (AMD EPYC 9755).", "r²SCAN+rVV10 single points in our DFT code, with a search for lower electronic states and Bader charges (96 atoms): 554 s on 8 vCPUs (AMD EPYC 9755).", "the phases, bands and saddle relaxed again in r²SCAN, in our DFT code, with steps from PET-MAD (96 atoms): 419 s on 8 vCPUs (AMD EPYC 9755).", "r²SCAN single points in our DFT code, with a search for lower electronic states (96 atoms): 244 s on 8 vCPUs (AMD EPYC 9755).", "the phases, bands and saddle relaxed again in PBEsol, in our DFT code, with steps from PET-MAD (96 atoms): 420 s on 8 vCPUs (AMD EPYC 9755).", "PBEsol single points in our DFT code, with a search for lower electronic states (96 atoms): 97 s on 8 vCPUs (AMD EPYC 9755).", "the phases, bands and saddle relaxed again in LDA, in our DFT code, with steps from PET-MAD (96 atoms): 483 s on 8 vCPUs (Intel Xeon Platinum 8488C).", "LDA single points in our DFT code, with a search for lower electronic states (96 atoms): 78 s on 8 vCPUs (AMD EPYC 9755).", "HSE06 single points in our DFT code, with a search for lower electronic states (96 atoms): 73 s on one H100."]}